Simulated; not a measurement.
{"formula": "Sr3Cr(BO3)3", "space_group": "R-3", "property": "refractive index and optical absorption", "method": {"name": "r²SCAN+U by independent particles, moved to HSE06's gap, without excitons, local fields, phonons or spin–orbit coupling", "program": "dft", "known_error": "We have no test on magnets, and in our tests on 54 other crystals with direct gaps over 1.2 eV, it missed the refractive index measured below the gap by 3% on average."}, "notes": ["In a magnet one shift for all transitions is crude, and those within an ion's own shell, which colour many such crystals, are missing.", "The onsets share the error of HSE06's gap. In our tests on 44 magnetic insulators of 3d metals, HSE06 missed the measured gap, mostly an edge of absorption, by 0.7 eV on average, and was usually too wide.", "Coordinates of k are in the reciprocal axes of the conventional cell.", "The remaining notes are on the crystal's structure and ground state.", "In our tests on oxides, the gap in r²SCAN with a U missed measured ones by 0.5 eV on average, and was about as often too wide as too narrow.", "r²SCAN+U can choose the wrong magnetic order, or give one to a crystal that really has none."], "caution": "The crystal's structure or ground state is in some doubt; see the notes after the results.", "values": {"refractive_index_at_long_wavelengths": 1.76, "electronic_permittivity": 3.1, "refractive_index_at_589_nm": 1.78, "refractive_index_at_589_nm_by_polarisation": {"across c": 1.77, "along c": 1.8}, "birefringence_at_long_wavelengths": 0.028, "birefringence_at_589_nm": 0.032, "abbe_number": 54, "onset_of_direct_absorption_at_1_per_μm_eV": 4.97, "onset_above_band_gap_eV": 0.1, "onset_of_direct_absorption_at_10_per_μm_eV": 6.33, "direct_absorption_at_589_nm_per_μm": 0, "efficiency_of_an_ideal_solar_cell_0.5_μm_thick_by_direct_absorption_percent": 0.0}, "structure": {"cell": {"a": 11.969, "c": 9.011}, "sites": [["Sr", "18f", 0.0391, 0.4722, 0.3049], ["Cr", "3a", 0, 0, 0], ["Cr", "3b", 0, 0, 0.5], ["B", "18f", 0.054, 0.1845, 0.232], ["O", "18f", 0.0101, 0.2639, 0.1842], ["O", "18f", 0.0257, 0.8801, 0.1374], ["O", "18f", 0.0482, 0.1578, 0.3824]], "relaxed_in": "r²SCAN+U (U = 1 eV on Cr)", "starting_structure": "a guess, made by putting other elements into another crystal's structure, and relaxing or resizing it with learned potentials"}, "ground_state": {"method": "r²SCAN+U", "program": "dft", "energy_above_hull_meV_per_atom": 0, "magnetic_order": "ferromagnetic", "kind_of_order_is_decided_in_this_method": false}, "notes_on_the_results": {"notes": ["Every transition is moved up by 1.50 eV, which makes the least direct gap 4.90 eV, as in HSE06. The band gap in HSE06 is 4.87 eV, and without phonons nothing is absorbed between the two.", "The transition across r²SCAN+U's least direct gap, at the zone-boundary point k = (0.5, 0.5, 0), is forbidden or nearly so: its Kane energy 2|p|²/m is under 0.01 eV. The first transition at that point whose mean Kane energy is 1 eV or more lies 2.17 eV higher.", "Some polarisation reaches 1 per μm at 4.94 eV, and at 5.31 eV all of them do, a spread of 0.37 eV. By axis, it is first reached at 5.31 eV across c and 4.94 eV along c. In between, the strongest absorption falls back to 1.5 per μm, at 5.24 eV.", "Up to 12 eV, the mean ε₂, smoothed, has peaks of 0.20 at 5.1 eV and 2.0 at 7.8 eV.", "The remaining notes are on the crystal's structure and ground state.", "The magnetic order is undecided, since the lowest states are too close to rank with confidence."]}, "run_times": {"this_property": ["HSE06 single point with band energies (32 atoms, 3×3×3 k-mesh, bands at 3 k-points, spin-polarised): 76 s on 16 vCPUs (AMD EPYC).", "r²SCAN+U single point with independent-particle optics, 2 runs (32 atoms, 128 k-points, spin-polarised): 50 s (1 k-point for the optics, 88 empty bands) and 51 min (126 empty bands) on 16 vCPUs (AMD EPYC).", "Together these used 14 vCPU-hours."]}}